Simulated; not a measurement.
{"formula": "Cu4AgAu5", "space_group": "P4/mmm", "property": "orbital make-up of the electronic states", "method": {"name": "r²SCAN, with Löwdin's projections of the states", "program": "our DFT code", "known_error": "In our tests on 61 crystals, our DFT code and VASP agreed within 0.05 eV on a centre and 1 point on a share nine times in ten, but another choice of orbitals often changes a share by 10 to 60% of itself, and typically moves a centre by 0.1 eV, or by 0.3 for an early metal's d and 0.7 for a metal's p."}, "notes": ["Our DFT code projects the states on free atoms' orbitals, made orthogonal by Löwdin's method, and our own script averages over energy, so counts and shares are approximate.", "A shell's centre is the mean energy of the middle 80% of its filled states, over all its element's atoms, and its marks are the means around their 10% and 90% points. Its count includes its share of the bonds, so a formally empty shell has one too.", "Energies are from the Fermi level, and states are counted down to −12 eV. A shell may have gaps between its marks, so its centre is a mean and needn't be a level. Weight in a distant band can pull a mark far out, and the centre too.", "Densities of states are of both spins, and are converged to about 5%, except beside narrow peaks and in dips. Those at the Fermi level are averaged over about 0.1 eV, so beside a steep edge they take in its tail.", "These states are calculated without spin–orbit coupling, which would split Au 5d."], "caution": "Some of these results are doubtful; see the notes after them.", "values": {"filled_shells": {"Cu 3d": {"electrons_per_atom": 9.8, "centre_eV": -2.54, "lower_mark_eV": -4.5, "upper_mark_eV": -1.8}, "Ag 4d": {"electrons_per_atom": 9.9, "centre_eV": -4.65, "lower_mark_eV": -6.3, "upper_mark_eV": -3.1}, "Au 5d": {"electrons_per_atom": 9.8, "centre_eV": -4.77, "lower_mark_eV": -6.5, "upper_mark_eV": -2.4}}, "states_at_the_fermi_level_per_eV_per_atom": 0.28, "mean_states_per_eV_per_atom_in_ranges_from_the_fermi_level": {"−1.5 to 0 eV": 0.3, "−0.3 to 0 eV": 0.28, "0 to 0.3 eV": 0.28, "0 to 1.5 eV": 0.26}, "shares_at_the_fermi_level_percent": {"Au 5d": 16, "Cu 3d": 14, "Ag 4d": 1, "the rest": 68}, "states_at_the_fermi_level_per_eV_per_atom_of_its_element": {"Cu 3d": 0.1, "Ag 4d": 0.041, "Au 5d": 0.091}}, "structure": {"cell": {"a": 2.879, "c": 18.207}, "sites": [["Cu", "2g", 0, 0, 0.211], ["Cu", "2g", 0, 0, 0.4037], ["Ag", "1a", 0, 0, 0], ["Au", "1d", 0.5, 0.5, 0.5], ["Au", "2h", 0.5, 0.5, 0.1153], ["Au", "2h", 0.5, 0.5, 0.3073]], "relaxed_in": "r²SCAN", "starting_structure": "a calculated one from the Alexandria database"}, "ground_state": {"method": "r²SCAN", "program": "our DFT code", "energy_above_hull_meV_per_atom": 0, "magnetic_order": "none"}, "notes_on_the_results": {"notes": ["Within 1.5 eV of the Fermi level the density of states, per eV and atom and averaged over about 0.1 eV, is highest (0.55) at the lower end of that range. Within 1.5 eV of the Fermi level it is lowest (0.25) at +1.00 eV.", "The rest of the states lies in shells that aren't named, such as most elements' outer s, or in no orbital, as between the atoms. At the Fermi level it is so large that the named shells are a poor description. Most metals' empty p shells aren't projected on, so their neighbours' counts and shares take in part of that weight."]}, "run_times": {"this_property": ["Our DFT code, r²SCAN single point with density of states (10 atoms, 432 k-points, 2,116-point k-mesh for the density of states): 29 s on 16 vCPUs (AMD EPYC)."]}}